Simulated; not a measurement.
{"formula": "NbC", "space_group": "P6_3/mmc", "property": "surface energy and work function", "of": {"face": "(0 0 0 1)", "termination": "half a plane of Nb, with C at 1.34 Å, Nb at 2.60 Å, C at 3.92 Å, Nb at 5.23 Å and C at 6.49 Å beneath it as cut"}, "method": {"name": "r²SCAN on a slab", "program": "dft", "known_error": "In our r²SCAN tests, work functions were 0.2 eV too low on average and up to 0.7 (37 faces of 16 crystals), and five elements' mean surface energies within 21% of measurement; compounds' are untested."}, "notes": ["The surface stress is rough: in our test on one face of a metal, it went from 0.8 to 1.9 N/m with the mesh and the thickness.", "The cut leaves half of one plane on each side, and a face that ends in a whole plane can have very different values.", "The cut breaks 58.1 Nb–Nb (3.15 to 3.18 Å) and 34.9 Nb–C (2.26 Å) bonds per nm², for the two new faces together.", "The slab is bare and stoichiometric. A learned potential (PET-OMat) chose its cut and starting positions, from which r²SCAN relaxed it. A reconstruction may have been missed, and no other thickness was tried."], "caution": "The crystal's structure or ground state is in some doubt; see the notes after the results.", "structure": {"cell": {"a": 3.152, "c": 15.662}, "sites": [["Nb", "2b", 0, 0, 0.25], ["Nb", "4f", "1/3", "2/3", 0.0838], ["C", "2a", 0, 0, 0], ["C", "4f", "1/3", "2/3", 0.6646]], "relaxed_in": "r²SCAN", "starting_structure": "a calculated one from the Open Quantum Materials Database", "slab": {"atoms": 24, "thickness_A": 15.7, "surface_cell": {"a": 3.15, "b": 5.46, "gamma": 90.0}}}, "values": {"surface_energy_J_per_m2": 3.37, "work_function_eV": 3.22, "tensile_surface_stress_averaged_over_directions_N_per_m": 0.1, "outer_atoms_move_out_from_slab_middle_A": {"Nb": -0.3}}, "measured": ["Measured on NbC (Fm-3m): mean surface energy 2.35 J/m².", "Measured on NbC (Fm-3m): work function 3.8 eV.", "Measured on NbC (Fm-3m): work function 4.02 eV (298 K)."], "ground_state": {"method": "r²SCAN", "program": "dft", "energy_above_hull_meV_per_atom": 24, "magnetic_order": "none"}, "notes_on_the_results": {"notes": ["The remaining notes are on the crystal's structure and ground state.", "Another structure of this formula, a measured one (COD 9008682) in space group Fm-3m, lies 17 meV per atom below the crystal."]}, "run_times": {"this_property": ["The learned potential PET-OMat, first guess at the structure, which DFT may not use (12 atoms): 8 s on 4 vCPUs (Intel Xeon).", "The learned potential PET-OMat, screening and relaxations of candidate slabs, 4 runs: from 39 s (at most 112 atoms, 1 face) to 2.0 min (at most 112 atoms, 13 faces) on 16 vCPUs, summing to 5.6 min.", "r²SCAN relaxation in a fixed cell, 3 runs (cell with vacuum): from 17 s (24 atoms, 84 k-points, 5 steps) to 2.5 min (48 atoms, 36 k-points, 6 steps) on 16 vCPUs, summing to 3.2 min.", "r²SCAN single point, 6 runs: from 15 s (24 atoms, 180 k-points, cell with vacuum) to 5.0 min (48 atoms, 72 k-points, cell with vacuum) on 16 vCPUs, summing to 7.1 min.", "Together these used 4.2 vCPU-hours.", "These runs were for 3 cuts of its faces together."]}}